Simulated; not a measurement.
{"series": "H at the O vacancy of amorphous InGaZnO₄ in a stack of amorphous SiO₂ on amorphous InGaZnO₄, by its depth at interface 1, amorphous InGaZnO₄ under amorphous SiO₂", "what_changes": "its depth, and with it the local bonds and strain, which differ from site to site", "about": "These values are gathered from the members' own records, and the series may have further members that aren't given here. A pair of members is compared in the methods that have both. The methods disagree on it if two put it in opposite orders, each by more than any stated margin, and it's otherwise too close to tell if one is within that margin. Signs are counted likewise. A percentage is null where the mean size is within the margin. Agreement between methods doesn't show that they're right.", "quantities": [{"quantity": "the binding energy against the free atoms or radicals, in eV, with the Fermi level at mid-gap in amorphous InGaZnO₄", "methods_and_checks": ["Plane-wave PAW DFT, with waves that fade out about a cutoff of 510 eV and end at 561, the one k-point (¼, ¼, ¼) and 0.01 eV of Gaussian smearing. The meta-GGA r²SCAN and the screened hybrid HSE06 each relaxed all the atoms, at a fixed lattice. The learned potential PET-MAD proposed the forms. Each defect is in its lowest held charge, and a group such as OH is whole unless a note says otherwise. A layer's band edges are calculated apart, in the same functional on a k-mesh, and lined up by the potential at its inner atoms. They are the bulk material's, and lack a thin layer's confinement, though a monolayer's are those of the lone sheet. A crystal's have r²SCAN's shift from spin–orbit coupling, which nothing else has, and a glass's lie in the tails of its bands. Against 10 measured activation energies of H₂'s reaction with dangling bonds and of the H's loss, with zero-point terms, HSE06 was 0.35 eV off on average (16% of their size). That missed our marks, but beat predicting no change between like cases. The others' mean misses were: HISS 0.36 eV (17%), r²SCAN 0.39 eV (18%). At the Si and Ge of a channel, its barriers counted from H₂ in the gas were on average 0.33 eV too low (21%), and its energies to free an H atom 0.48 eV too high (18%). Some of the measured barriers count from H₂ dissolved in the oxide, which could move that first error by 0.1 eV (6%) either way. Those are all in Si, SiGe, SiC or SiO₂, and no other material's, passivant's or step's energy was checked. r²SCAN's anharmonic X–H stretches were on average 2.6% from 12 measured ones, some of them on free surfaces. That failed our check, as it did no better between like cases than predicting no change. Against 10 measured levels of dangling bonds at Si and SiC under SiO₂, HSE06 was 0.58 eV off on average (28% of the gap). That failed our check, as it did no better between like cases than predicting no change. On Si its +1/0 levels were on average 0.31 eV too low (28%), and its 0/−1 levels 0.13 eV too high (12%). On SiC those of a C adatom over a second-layer C, which may not be the measured centre, were 2.01 eV too high (62%). Against 46 measured levels of main-group defects in bulk crystals, placed in the middle of such stacks' channels, HSE06 gave a value for 43, and was 0.13 eV off on average (7% of the gap). That missed our marks, but beat predicting no change between like cases. Against 24 measured levels of transition metals placed likewise, HSE06 was 0.18 eV off on average (13% of the gap). That passed our check. Against 9 measured levels in insulators, which are less surely assigned, HSE06 gave a value for 7, and was 0.54 eV off on average (8% of the insulator's calculated gap), mostly too low. That missed our marks, but beat predicting no change between like cases. Against 36 measured valence offsets at insulators, HSE06 was 0.73 eV off on average (36% of their size), mostly too low. That missed our marks, but beat predicting no change between like cases. HSE06's isotropic hyperfine couplings were a median of 22% from 9 measured ones. That missed our marks, but beat predicting no change between like cases. For amorphous SiO₂ on amorphous InGaZnO₄, the HSE06 barrier for holes from amorphous InGaZnO₄ into amorphous SiO₂, as a mean over its interfaces, is 0.81 eV (51%) under one laboratory's measurement."], "members": [{"member": "at a depth of 1.3 Å (O123, which was bonded to two In and one Ga)", "note": "At mid-gap HSE06 has the charge +2 when bare, and +3 with the passivant. In HSE06's charge +3 the passivant has left the vacancy's neighbours, and bonds only to O176. That charge's energies and levels are those of the open vacancy with the passivant beside it. In HSE06's charge +2 the passivant has left the vacancy's neighbours, and bonds only to O61. That charge's energies and levels are those of the open vacancy with the passivant beside it. In HSE06's charge +1 the passivant has left the vacancy's neighbours, and bonds only to O61. That charge's energies and levels are those of the open vacancy with the passivant beside it. Bare: In charge +1 the atoms ended in different forms in HSE06 and r²SCAN, so part of their difference is one of structure. With the passivant: In charge +2 the atoms ended in different forms in HSE06 and r²SCAN, so part of their difference is one of structure. With the passivant: In HSE06's charge +3, +2 and +1 the stack has rebonded well beyond the defect, and an atom over 5 Å away has moved by over 1 Å. Its energy and levels include that rearrangement."}, {"member": "at a depth of 2.2 Å (O130, which was bonded to one Ga, one In and one Zn)", "note": "At mid-gap HSE06 has the charge +2 when bare, and +3 with the passivant. In HSE06's charge +3 the passivant has left the vacancy's neighbours, and bonds only to O67. The stack's own O67 lies within 1.2 Å of the vacant site, so that charge's energies and levels aren't those of an open vacancy. In HSE06's charge +2 the passivant has left the vacancy's neighbours, and bonds only to O67. That charge's energies and levels are those of the open vacancy with the passivant beside it. In HSE06's charge +1 the passivant has left the vacancy's neighbours, and bonds only to O123. That charge's energies and levels are those of the open vacancy with the passivant beside it. With the passivant: In HSE06 these atoms have left their sites in the clean stack, by up to 1.9 Å: in charge +3 and +2, O67. The energies and levels of such a charge include that rearrangement. With the passivant: In charge +2 the atoms ended in different forms in HSE06 and r²SCAN, so part of their difference is one of structure."}, {"member": "at a depth of 3.3 Å (O178, which was bonded to two Zn, one Ga and one In)", "note": "At mid-gap HSE06 has the charge +2 when bare, and +3 with the passivant. In HSE06's charge +3 the passivant has left the vacancy's neighbours, and bonds only to O66. That charge's energies and levels are those of the open vacancy with the passivant beside it. Bare: In HSE06 these atoms have left their sites in the clean stack, by up to 3.6 Å: in charge 0, Ga11 and Zn41. The energies and levels of such a charge include that rearrangement. Bare: In charge +1 the atoms ended in different forms in HSE06 and r²SCAN, so part of their difference is one of structure. Bare: In HSE06's charge +2 and +1 the stack has rebonded well beyond the defect, and an atom over 5 Å away has moved by over 1 Å. Its energy and levels include that rearrangement. With the passivant: In charge +1 the atoms ended in different forms in HSE06 and r²SCAN, so part of their difference is one of structure. With the passivant: In HSE06's charge +3 the stack has rebonded well beyond the defect, and an atom over 5 Å away has moved by over 1 Å. Its energy and levels include that rearrangement."}, {"member": "at a depth of 6.4 Å (O231, which was bonded to one Ga, one In and one Zn)", "note": "At mid-gap HSE06 has the charge +2 when bare, and +3 with the passivant. In HSE06's charge +3 the passivant has left the vacancy's neighbours, and bonds only to O225. The vacancy has itself moved or spread, so that charge's energies and levels include a rearrangement. This site's other passivants may count from the higher form, so their energies needn't compare with these. Bare: In HSE06's charge +2 the form given has rebonded, so that the defect left the site at which it was made, or spread into the glass. A level to a charge that stayed includes that rearrangement, which needn't be undone when the carrier returns. With the passivant: In HSE06 these atoms have left their sites in the clean stack, by up to 2.4 Å: in charge +3, O225. The energies and levels of such a charge include that rearrangement. With the passivant: In HSE06's charge +3 the stack has rebonded well beyond the defect, and an atom over 5 Å away has moved by over 1 Å. Its energy and levels include that rearrangement.", "HSE06": 3.64, "HISS": 3.75, "r²SCAN": 3.24}]}, {"quantity": "the energy that passivation takes up, in eV, with atoms exchanged with their elements and the Fermi level at mid-gap in amorphous InGaZnO₄", "methods_and_checks": ["Plane-wave PAW DFT, with waves that fade out about a cutoff of 510 eV and end at 561, the one k-point (¼, ¼, ¼) and 0.01 eV of Gaussian smearing. The meta-GGA r²SCAN and the screened hybrid HSE06 each relaxed all the atoms, at a fixed lattice. The learned potential PET-MAD proposed the forms. Each defect is in its lowest held charge, and a group such as OH is whole unless a note says otherwise. A layer's band edges are calculated apart, in the same functional on a k-mesh, and lined up by the potential at its inner atoms. They are the bulk material's, and lack a thin layer's confinement, though a monolayer's are those of the lone sheet. A crystal's have r²SCAN's shift from spin–orbit coupling, which nothing else has, and a glass's lie in the tails of its bands. Against 10 measured activation energies of H₂'s reaction with dangling bonds and of the H's loss, with zero-point terms, HSE06 was 0.35 eV off on average (16% of their size). That missed our marks, but beat predicting no change between like cases. The others' mean misses were: HISS 0.36 eV (17%), r²SCAN 0.39 eV (18%). At the Si and Ge of a channel, its barriers counted from H₂ in the gas were on average 0.33 eV too low (21%), and its energies to free an H atom 0.48 eV too high (18%). Some of the measured barriers count from H₂ dissolved in the oxide, which could move that first error by 0.1 eV (6%) either way. Those are all in Si, SiGe, SiC or SiO₂, and no other material's, passivant's or step's energy was checked. r²SCAN's anharmonic X–H stretches were on average 2.6% from 12 measured ones, some of them on free surfaces. That failed our check, as it did no better between like cases than predicting no change. Against 10 measured levels of dangling bonds at Si and SiC under SiO₂, HSE06 was 0.58 eV off on average (28% of the gap). That failed our check, as it did no better between like cases than predicting no change. On Si its +1/0 levels were on average 0.31 eV too low (28%), and its 0/−1 levels 0.13 eV too high (12%). On SiC those of a C adatom over a second-layer C, which may not be the measured centre, were 2.01 eV too high (62%). Against 46 measured levels of main-group defects in bulk crystals, placed in the middle of such stacks' channels, HSE06 gave a value for 43, and was 0.13 eV off on average (7% of the gap). That missed our marks, but beat predicting no change between like cases. Against 24 measured levels of transition metals placed likewise, HSE06 was 0.18 eV off on average (13% of the gap). That passed our check. Against 9 measured levels in insulators, which are less surely assigned, HSE06 gave a value for 7, and was 0.54 eV off on average (8% of the insulator's calculated gap), mostly too low. That missed our marks, but beat predicting no change between like cases. Against 36 measured valence offsets at insulators, HSE06 was 0.73 eV off on average (36% of their size), mostly too low. That missed our marks, but beat predicting no change between like cases. HSE06's isotropic hyperfine couplings were a median of 22% from 9 measured ones. That missed our marks, but beat predicting no change between like cases. For amorphous SiO₂ on amorphous InGaZnO₄, the HSE06 barrier for holes from amorphous InGaZnO₄ into amorphous SiO₂, as a mean over its interfaces, is 0.81 eV (51%) under one laboratory's measurement."], "members": [{"member": "at a depth of 1.3 Å (O123, which was bonded to two In and one Ga)", "note": "At mid-gap HSE06 has the charge +2 when bare, and +3 with the passivant. In HSE06's charge +3 the passivant has left the vacancy's neighbours, and bonds only to O176. That charge's energies and levels are those of the open vacancy with the passivant beside it. In HSE06's charge +2 the passivant has left the vacancy's neighbours, and bonds only to O61. That charge's energies and levels are those of the open vacancy with the passivant beside it. In HSE06's charge +1 the passivant has left the vacancy's neighbours, and bonds only to O61. That charge's energies and levels are those of the open vacancy with the passivant beside it. Bare: In charge +1 the atoms ended in different forms in HSE06 and r²SCAN, so part of their difference is one of structure. With the passivant: In charge +2 the atoms ended in different forms in HSE06 and r²SCAN, so part of their difference is one of structure. With the passivant: In HSE06's charge +3, +2 and +1 the stack has rebonded well beyond the defect, and an atom over 5 Å away has moved by over 1 Å. Its energy and levels include that rearrangement."}, {"member": "at a depth of 2.2 Å (O130, which was bonded to one Ga, one In and one Zn)", "note": "At mid-gap HSE06 has the charge +2 when bare, and +3 with the passivant. In HSE06's charge +3 the passivant has left the vacancy's neighbours, and bonds only to O67. The stack's own O67 lies within 1.2 Å of the vacant site, so that charge's energies and levels aren't those of an open vacancy. In HSE06's charge +2 the passivant has left the vacancy's neighbours, and bonds only to O67. That charge's energies and levels are those of the open vacancy with the passivant beside it. In HSE06's charge +1 the passivant has left the vacancy's neighbours, and bonds only to O123. That charge's energies and levels are those of the open vacancy with the passivant beside it. With the passivant: In HSE06 these atoms have left their sites in the clean stack, by up to 1.9 Å: in charge +3 and +2, O67. The energies and levels of such a charge include that rearrangement. With the passivant: In charge +2 the atoms ended in different forms in HSE06 and r²SCAN, so part of their difference is one of structure."}, {"member": "at a depth of 3.3 Å (O178, which was bonded to two Zn, one Ga and one In)", "note": "At mid-gap HSE06 has the charge +2 when bare, and +3 with the passivant. In HSE06's charge +3 the passivant has left the vacancy's neighbours, and bonds only to O66. That charge's energies and levels are those of the open vacancy with the passivant beside it. Bare: In HSE06 these atoms have left their sites in the clean stack, by up to 3.6 Å: in charge 0, Ga11 and Zn41. The energies and levels of such a charge include that rearrangement. Bare: In charge +1 the atoms ended in different forms in HSE06 and r²SCAN, so part of their difference is one of structure. Bare: In HSE06's charge +2 and +1 the stack has rebonded well beyond the defect, and an atom over 5 Å away has moved by over 1 Å. Its energy and levels include that rearrangement. With the passivant: In charge +1 the atoms ended in different forms in HSE06 and r²SCAN, so part of their difference is one of structure. With the passivant: In HSE06's charge +3 the stack has rebonded well beyond the defect, and an atom over 5 Å away has moved by over 1 Å. Its energy and levels include that rearrangement."}, {"member": "at a depth of 6.4 Å (O231, which was bonded to one Ga, one In and one Zn)", "note": "At mid-gap HSE06 has the charge +2 when bare, and +3 with the passivant. In HSE06's charge +3 the passivant has left the vacancy's neighbours, and bonds only to O225. The vacancy has itself moved or spread, so that charge's energies and levels include a rearrangement. This site's other passivants may count from the higher form, so their energies needn't compare with these. Bare: In HSE06's charge +2 the form given has rebonded, so that the defect left the site at which it was made, or spread into the glass. A level to a charge that stayed includes that rearrangement, which needn't be undone when the carrier returns. With the passivant: In HSE06 these atoms have left their sites in the clean stack, by up to 2.4 Å: in charge +3, O225. The energies and levels of such a charge include that rearrangement. With the passivant: In HSE06's charge +3 the stack has rebonded well beyond the defect, and an atom over 5 Å away has moved by over 1 Å. Its energy and levels include that rearrangement.", "HSE06": -1.37, "HISS": -1.48, "r²SCAN": -0.91}]}, {"quantity": "the level +3/+2 with the passivant, in eV over the valence edge of amorphous InGaZnO₄", "methods_and_checks": ["Plane-wave PAW DFT, with waves that fade out about a cutoff of 510 eV and end at 561, the one k-point (¼, ¼, ¼) and 0.01 eV of Gaussian smearing. The meta-GGA r²SCAN and the screened hybrid HSE06 each relaxed all the atoms, at a fixed lattice. The learned potential PET-MAD proposed the forms. Each defect is in its lowest held charge, and a group such as OH is whole unless a note says otherwise. A layer's band edges are calculated apart, in the same functional on a k-mesh, and lined up by the potential at its inner atoms. They are the bulk material's, and lack a thin layer's confinement, though a monolayer's are those of the lone sheet. A crystal's have r²SCAN's shift from spin–orbit coupling, which nothing else has, and a glass's lie in the tails of its bands. Against 10 measured activation energies of H₂'s reaction with dangling bonds and of the H's loss, with zero-point terms, HSE06 was 0.35 eV off on average (16% of their size). That missed our marks, but beat predicting no change between like cases. The others' mean misses were: HISS 0.36 eV (17%), r²SCAN 0.39 eV (18%). At the Si and Ge of a channel, its barriers counted from H₂ in the gas were on average 0.33 eV too low (21%), and its energies to free an H atom 0.48 eV too high (18%). Some of the measured barriers count from H₂ dissolved in the oxide, which could move that first error by 0.1 eV (6%) either way. Those are all in Si, SiGe, SiC or SiO₂, and no other material's, passivant's or step's energy was checked. r²SCAN's anharmonic X–H stretches were on average 2.6% from 12 measured ones, some of them on free surfaces. That failed our check, as it did no better between like cases than predicting no change. Against 10 measured levels of dangling bonds at Si and SiC under SiO₂, HSE06 was 0.58 eV off on average (28% of the gap). That failed our check, as it did no better between like cases than predicting no change. On Si its +1/0 levels were on average 0.31 eV too low (28%), and its 0/−1 levels 0.13 eV too high (12%). On SiC those of a C adatom over a second-layer C, which may not be the measured centre, were 2.01 eV too high (62%). Against 46 measured levels of main-group defects in bulk crystals, placed in the middle of such stacks' channels, HSE06 gave a value for 43, and was 0.13 eV off on average (7% of the gap). That missed our marks, but beat predicting no change between like cases. Against 24 measured levels of transition metals placed likewise, HSE06 was 0.18 eV off on average (13% of the gap). That passed our check. Against 9 measured levels in insulators, which are less surely assigned, HSE06 gave a value for 7, and was 0.54 eV off on average (8% of the insulator's calculated gap), mostly too low. That missed our marks, but beat predicting no change between like cases. Against 36 measured valence offsets at insulators, HSE06 was 0.73 eV off on average (36% of their size), mostly too low. That missed our marks, but beat predicting no change between like cases. HSE06's isotropic hyperfine couplings were a median of 22% from 9 measured ones. That missed our marks, but beat predicting no change between like cases. For amorphous SiO₂ on amorphous InGaZnO₄, the HSE06 barrier for holes from amorphous InGaZnO₄ into amorphous SiO₂, as a mean over its interfaces, is 0.81 eV (51%) under one laboratory's measurement."], "members": [{"member": "at a depth of 1.3 Å (O123, which was bonded to two In and one Ga)", "note": "In HSE06 these two charges are never the lowest together. In HSE06's charge +3 the passivant has left the vacancy's neighbours, and bonds only to O176. That charge's energies and levels are those of the open vacancy with the passivant beside it. In HSE06's charge +2 the passivant has left the vacancy's neighbours, and bonds only to O61. That charge's energies and levels are those of the open vacancy with the passivant beside it. In HSE06's charge +1 the passivant has left the vacancy's neighbours, and bonds only to O61. That charge's energies and levels are those of the open vacancy with the passivant beside it. Bare: In charge +1 the atoms ended in different forms in HSE06 and r²SCAN, so part of their difference is one of structure. With the passivant: In charge +2 the atoms ended in different forms in HSE06 and r²SCAN, so part of their difference is one of structure. With the passivant: In HSE06's charge +3, +2 and +1 the stack has rebonded well beyond the defect, and an atom over 5 Å away has moved by over 1 Å. Its energy and levels include that rearrangement.", "r²SCAN": 2.44}, {"member": "at a depth of 2.2 Å (O130, which was bonded to one Ga, one In and one Zn)", "note": "In HSE06 these two charges are never the lowest together. In HSE06's charge +3 the passivant has left the vacancy's neighbours, and bonds only to O67. The stack's own O67 lies within 1.2 Å of the vacant site, so that charge's energies and levels aren't those of an open vacancy. In HSE06's charge +2 the passivant has left the vacancy's neighbours, and bonds only to O67. That charge's energies and levels are those of the open vacancy with the passivant beside it. In HSE06's charge +1 the passivant has left the vacancy's neighbours, and bonds only to O123. That charge's energies and levels are those of the open vacancy with the passivant beside it. With the passivant: In HSE06 these atoms have left their sites in the clean stack, by up to 1.9 Å: in charge +3 and +2, O67. The energies and levels of such a charge include that rearrangement. With the passivant: In charge +2 the atoms ended in different forms in HSE06 and r²SCAN, so part of their difference is one of structure."}]}, {"quantity": "the level +3/+1 with the passivant, in eV over the valence edge of amorphous InGaZnO₄", "methods_and_checks": ["Plane-wave PAW DFT, with waves that fade out about a cutoff of 510 eV and end at 561, the one k-point (¼, ¼, ¼) and 0.01 eV of Gaussian smearing. The meta-GGA r²SCAN and the screened hybrid HSE06 each relaxed all the atoms, at a fixed lattice. The learned potential PET-MAD proposed the forms. Each defect is in its lowest held charge, and a group such as OH is whole unless a note says otherwise. A layer's band edges are calculated apart, in the same functional on a k-mesh, and lined up by the potential at its inner atoms. They are the bulk material's, and lack a thin layer's confinement, though a monolayer's are those of the lone sheet. A crystal's have r²SCAN's shift from spin–orbit coupling, which nothing else has, and a glass's lie in the tails of its bands. Against 10 measured activation energies of H₂'s reaction with dangling bonds and of the H's loss, with zero-point terms, HSE06 was 0.35 eV off on average (16% of their size). That missed our marks, but beat predicting no change between like cases. The others' mean misses were: HISS 0.36 eV (17%), r²SCAN 0.39 eV (18%). At the Si and Ge of a channel, its barriers counted from H₂ in the gas were on average 0.33 eV too low (21%), and its energies to free an H atom 0.48 eV too high (18%). Some of the measured barriers count from H₂ dissolved in the oxide, which could move that first error by 0.1 eV (6%) either way. Those are all in Si, SiGe, SiC or SiO₂, and no other material's, passivant's or step's energy was checked. r²SCAN's anharmonic X–H stretches were on average 2.6% from 12 measured ones, some of them on free surfaces. That failed our check, as it did no better between like cases than predicting no change. Against 10 measured levels of dangling bonds at Si and SiC under SiO₂, HSE06 was 0.58 eV off on average (28% of the gap). That failed our check, as it did no better between like cases than predicting no change. On Si its +1/0 levels were on average 0.31 eV too low (28%), and its 0/−1 levels 0.13 eV too high (12%). On SiC those of a C adatom over a second-layer C, which may not be the measured centre, were 2.01 eV too high (62%). Against 46 measured levels of main-group defects in bulk crystals, placed in the middle of such stacks' channels, HSE06 gave a value for 43, and was 0.13 eV off on average (7% of the gap). That missed our marks, but beat predicting no change between like cases. Against 24 measured levels of transition metals placed likewise, HSE06 was 0.18 eV off on average (13% of the gap). That passed our check. Against 9 measured levels in insulators, which are less surely assigned, HSE06 gave a value for 7, and was 0.54 eV off on average (8% of the insulator's calculated gap), mostly too low. That missed our marks, but beat predicting no change between like cases. Against 36 measured valence offsets at insulators, HSE06 was 0.73 eV off on average (36% of their size), mostly too low. That missed our marks, but beat predicting no change between like cases. HSE06's isotropic hyperfine couplings were a median of 22% from 9 measured ones. That missed our marks, but beat predicting no change between like cases. For amorphous SiO₂ on amorphous InGaZnO₄, the HSE06 barrier for holes from amorphous InGaZnO₄ into amorphous SiO₂, as a mean over its interfaces, is 0.81 eV (51%) under one laboratory's measurement."], "members": [{"member": "at a depth of 1.3 Å (O123, which was bonded to two In and one Ga)", "note": "In HSE06's charge +3 the passivant has left the vacancy's neighbours, and bonds only to O176. That charge's energies and levels are those of the open vacancy with the passivant beside it. In HSE06's charge +2 the passivant has left the vacancy's neighbours, and bonds only to O61. That charge's energies and levels are those of the open vacancy with the passivant beside it. In HSE06's charge +1 the passivant has left the vacancy's neighbours, and bonds only to O61. That charge's energies and levels are those of the open vacancy with the passivant beside it. Bare: In charge +1 the atoms ended in different forms in HSE06 and r²SCAN, so part of their difference is one of structure. With the passivant: In charge +2 the atoms ended in different forms in HSE06 and r²SCAN, so part of their difference is one of structure. With the passivant: In HSE06's charge +3, +2 and +1 the stack has rebonded well beyond the defect, and an atom over 5 Å away has moved by over 1 Å. Its energy and levels include that rearrangement."}, {"member": "at a depth of 2.2 Å (O130, which was bonded to one Ga, one In and one Zn)", "note": "In HSE06's charge +3 the passivant has left the vacancy's neighbours, and bonds only to O67. The stack's own O67 lies within 1.2 Å of the vacant site, so that charge's energies and levels aren't those of an open vacancy. In HSE06's charge +2 the passivant has left the vacancy's neighbours, and bonds only to O67. That charge's energies and levels are those of the open vacancy with the passivant beside it. In HSE06's charge +1 the passivant has left the vacancy's neighbours, and bonds only to O123. That charge's energies and levels are those of the open vacancy with the passivant beside it. With the passivant: In HSE06 these atoms have left their sites in the clean stack, by up to 1.9 Å: in charge +3 and +2, O67. The energies and levels of such a charge include that rearrangement. With the passivant: In charge +2 the atoms ended in different forms in HSE06 and r²SCAN, so part of their difference is one of structure."}, {"member": "at a depth of 3.3 Å (O178, which was bonded to two Zn, one Ga and one In)", "note": "In HSE06's charge +3 the passivant has left the vacancy's neighbours, and bonds only to O66. That charge's energies and levels are those of the open vacancy with the passivant beside it. Bare: In HSE06 these atoms have left their sites in the clean stack, by up to 3.6 Å: in charge 0, Ga11 and Zn41. The energies and levels of such a charge include that rearrangement. Bare: In charge +1 the atoms ended in different forms in HSE06 and r²SCAN, so part of their difference is one of structure. Bare: In HSE06's charge +2 and +1 the stack has rebonded well beyond the defect, and an atom over 5 Å away has moved by over 1 Å. Its energy and levels include that rearrangement. With the passivant: In charge +1 the atoms ended in different forms in HSE06 and r²SCAN, so part of their difference is one of structure. With the passivant: In HSE06's charge +3 the stack has rebonded well beyond the defect, and an atom over 5 Å away has moved by over 1 Å. Its energy and levels include that rearrangement."}, {"member": "at a depth of 6.4 Å (O231, which was bonded to one Ga, one In and one Zn)", "note": "In HSE06's charge +3 the passivant has left the vacancy's neighbours, and bonds only to O225. The vacancy has itself moved or spread, so that charge's energies and levels include a rearrangement. This site's other passivants may count from the higher form, so their energies needn't compare with these. Bare: In HSE06's charge +2 the form given has rebonded, so that the defect left the site at which it was made, or spread into the glass. A level to a charge that stayed includes that rearrangement, which needn't be undone when the carrier returns. With the passivant: In HSE06 these atoms have left their sites in the clean stack, by up to 2.4 Å: in charge +3, O225. The energies and levels of such a charge include that rearrangement. With the passivant: In HSE06's charge +3 the stack has rebonded well beyond the defect, and an atom over 5 Å away has moved by over 1 Å. Its energy and levels include that rearrangement.", "HSE06": 2.81, "HISS": 3.38, "TASK": 1.91, "r²SCAN": 1.81}]}, {"quantity": "the level +2/+1 with the passivant, in eV over the valence edge of amorphous InGaZnO₄", "methods_and_checks": ["Plane-wave PAW DFT, with waves that fade out about a cutoff of 510 eV and end at 561, the one k-point (¼, ¼, ¼) and 0.01 eV of Gaussian smearing. The meta-GGA r²SCAN and the screened hybrid HSE06 each relaxed all the atoms, at a fixed lattice. The learned potential PET-MAD proposed the forms. Each defect is in its lowest held charge, and a group such as OH is whole unless a note says otherwise. A layer's band edges are calculated apart, in the same functional on a k-mesh, and lined up by the potential at its inner atoms. They are the bulk material's, and lack a thin layer's confinement, though a monolayer's are those of the lone sheet. A crystal's have r²SCAN's shift from spin–orbit coupling, which nothing else has, and a glass's lie in the tails of its bands. Against 10 measured activation energies of H₂'s reaction with dangling bonds and of the H's loss, with zero-point terms, HSE06 was 0.35 eV off on average (16% of their size). That missed our marks, but beat predicting no change between like cases. The others' mean misses were: HISS 0.36 eV (17%), r²SCAN 0.39 eV (18%). At the Si and Ge of a channel, its barriers counted from H₂ in the gas were on average 0.33 eV too low (21%), and its energies to free an H atom 0.48 eV too high (18%). Some of the measured barriers count from H₂ dissolved in the oxide, which could move that first error by 0.1 eV (6%) either way. Those are all in Si, SiGe, SiC or SiO₂, and no other material's, passivant's or step's energy was checked. r²SCAN's anharmonic X–H stretches were on average 2.6% from 12 measured ones, some of them on free surfaces. That failed our check, as it did no better between like cases than predicting no change. Against 10 measured levels of dangling bonds at Si and SiC under SiO₂, HSE06 was 0.58 eV off on average (28% of the gap). That failed our check, as it did no better between like cases than predicting no change. On Si its +1/0 levels were on average 0.31 eV too low (28%), and its 0/−1 levels 0.13 eV too high (12%). On SiC those of a C adatom over a second-layer C, which may not be the measured centre, were 2.01 eV too high (62%). Against 46 measured levels of main-group defects in bulk crystals, placed in the middle of such stacks' channels, HSE06 gave a value for 43, and was 0.13 eV off on average (7% of the gap). That missed our marks, but beat predicting no change between like cases. Against 24 measured levels of transition metals placed likewise, HSE06 was 0.18 eV off on average (13% of the gap). That passed our check. Against 9 measured levels in insulators, which are less surely assigned, HSE06 gave a value for 7, and was 0.54 eV off on average (8% of the insulator's calculated gap), mostly too low. That missed our marks, but beat predicting no change between like cases. Against 36 measured valence offsets at insulators, HSE06 was 0.73 eV off on average (36% of their size), mostly too low. That missed our marks, but beat predicting no change between like cases. HSE06's isotropic hyperfine couplings were a median of 22% from 9 measured ones. That missed our marks, but beat predicting no change between like cases. For amorphous SiO₂ on amorphous InGaZnO₄, the HSE06 barrier for holes from amorphous InGaZnO₄ into amorphous SiO₂, as a mean over its interfaces, is 0.81 eV (51%) under one laboratory's measurement."], "members": [{"member": "at a depth of 1.3 Å (O123, which was bonded to two In and one Ga)", "note": "In HSE06 these two charges are never the lowest together. In HSE06's charge +3 the passivant has left the vacancy's neighbours, and bonds only to O176. That charge's energies and levels are those of the open vacancy with the passivant beside it. In HSE06's charge +2 the passivant has left the vacancy's neighbours, and bonds only to O61. That charge's energies and levels are those of the open vacancy with the passivant beside it. In HSE06's charge +1 the passivant has left the vacancy's neighbours, and bonds only to O61. That charge's energies and levels are those of the open vacancy with the passivant beside it. Bare: In charge +1 the atoms ended in different forms in HSE06 and r²SCAN, so part of their difference is one of structure. With the passivant: In charge +2 the atoms ended in different forms in HSE06 and r²SCAN, so part of their difference is one of structure. With the passivant: In HSE06's charge +3, +2 and +1 the stack has rebonded well beyond the defect, and an atom over 5 Å away has moved by over 1 Å. Its energy and levels include that rearrangement.", "r²SCAN": 0.48}, {"member": "at a depth of 2.2 Å (O130, which was bonded to one Ga, one In and one Zn)", "note": "In HSE06 these two charges are never the lowest together. In HSE06's charge +3 the passivant has left the vacancy's neighbours, and bonds only to O67. The stack's own O67 lies within 1.2 Å of the vacant site, so that charge's energies and levels aren't those of an open vacancy. In HSE06's charge +2 the passivant has left the vacancy's neighbours, and bonds only to O67. That charge's energies and levels are those of the open vacancy with the passivant beside it. In HSE06's charge +1 the passivant has left the vacancy's neighbours, and bonds only to O123. That charge's energies and levels are those of the open vacancy with the passivant beside it. With the passivant: In HSE06 these atoms have left their sites in the clean stack, by up to 1.9 Å: in charge +3 and +2, O67. The energies and levels of such a charge include that rearrangement. With the passivant: In charge +2 the atoms ended in different forms in HSE06 and r²SCAN, so part of their difference is one of structure.", "HSE06": 1.34, "HISS": 1.82, "TASK": 0.72, "r²SCAN": 0.39}]}]}